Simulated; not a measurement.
{"formula": "RbVCl2F", "space_group": "P4/mmm", "property": "effective masses", "method": {"name": "r²SCAN+U without spin–orbit coupling or phonons, as the bare bands' conductivity masses, averaged over each edge's carriers at 300 K", "program": "The DFT code and BoltzTraP2 26.3.1"}, "notes": ["A carrier's mass is the harmonic mean over directions.", "The distance to the next band is the least at one k-point, among the states within 0.1 eV of the edge.", "The moments are held in their order, which a real crystal may have lost at 300 K. Another order, even of nearly the same energy, can halve or double a heavy mass.", "Values are capped at 50 mₑ. A heavier mass is only rough, and the interpolation's noise can make it far too light.", "These masses can depend strongly on the U, and with the same U two codes differed by a quarter in one of our tests. Real carriers in such a crystal may hop as small polarons, which are left out.", "The remaining notes are on the crystal's structure and ground state.", "In our tests on five chlorides and bromides, the gap in r²SCAN with a U was up to 1.5 eV too narrow. We have tested no fluoride, whose gap may be several eV too narrow.", "r²SCAN+U can choose the wrong magnetic order, or give one to a crystal that really has none."], "caution": "Some of these results are doubtful; see the notes after them.", "values": {"electron_mass_mₑ": 1.7, "electron_masses_by_direction_mₑ": {"in the ab plane": 1.2, "along c": "over 50"}, "electron_density_of_states_mass_mₑ": 5.6, "effective_density_of_conduction_states_at_300_K_per_cm3": 3.4e+20, "distance_to_the_next_conduction_band_of_its_spin_eV": 0.46, "hole_mass_mₑ": 10, "hole_masses_by_direction_mₑ": {"in the ab plane": 11, "along c": 8.4}, "hole_density_of_states_mass_mₑ": 20, "effective_density_of_valence_states_at_300_K_per_cm3": 2.2e+21, "distance_to_the_next_valence_band_of_its_spin_eV": 0.0}, "structure": {"cell": {"a": 5.11, "c": 4.141}, "sites": [["Rb", "1a", 0, 0, 0], ["V", "1d", 0.5, 0.5, 0.5], ["Cl", "2e", 0, 0.5, 0.5], ["F", "1c", 0.5, 0.5, 0]], "relaxed_in": "r²SCAN+U (U = 1 eV on V)", "starting_structure": "a calculated one from the Alexandria database"}, "ground_state": {"method": "r²SCAN+U", "program": "dft", "energy_above_hull_meV_per_atom": 52, "magnetic_order": "antiferromagnetic"}, "notes_on_the_results": {"notes": ["Electrons: 1.16 mₑ in the ab plane and 250 along c, with a harmonic mean of 1.73. Their density-of-states mass, with all bands and valleys, is 5.64 mₑ. At the edge's own wavevector, the next band of its spin lies 0.49 eV higher. Among the states within 0.1 eV of the edge, that vertical distance falls to about 0.46 eV.", "The magnetic cell is twice as large as the crystal's primitive cell. That folds the bands, so the next band can be the same one, brought from another wavevector."], "on_the_method": {"known_error": "We have no test on magnets or on bands as narrow as its holes', whose masses depend strongly on the functional and the U, and whose real carriers often hop as small polarons."}}, "run_times": {"this_property": ["r²SCAN+U single point with band energies, 5 runs (10 atoms, 192 k-points, spin-polarised): from 10 s (bands at 36 k-points) to 41 s (bands at 320 k-points) on 16 vCPUs, summing to 2.1 min.", "r²SCAN+U single point with band energies (10 atoms, 192 k-points, bands at 1 k-point, spin-polarised): 18 s on 4 vCPUs (Intel Xeon).", "BoltzTraP2, band interpolation and Boltzmann transport (10 atoms, 10 bands, 442 irreducible k-points): 5 s on 4 vCPUs (AMD EPYC).", "Together these used 35 vCPU-minutes."]}}